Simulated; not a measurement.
{"formula": "Pd9Si2", "space_group": "Pnma", "property": "lattice thermal conductivity", "of": {"temperature_K": 300}, "method": {"name": "the phonons' Boltzmann equation with three-phonon, four-phonon and isotope scattering but none by electrons, and wave-like tunnelling between branches, on forces from r²SCAN", "program": "The DFT code, phono3py 4.13 and FourPhonon 1.3, with our own scripts for the force constants", "known_error": "In our test on six metals, against the lattice's part in published calculations that have the electrons' scattering, three came within 15% and three were about 2 to 4 times too high, and four carbides and nitrides that we checked for their high values were 4 to 9 times too high."}, "notes": ["The conductivity is a mean over directions, for the perfect lattice as it is at 0 K, whether or not that survives to this temperature.", "The force constants were fitted to the forces in 36 randomly displaced supercells, without the long-range forces of Born charges, which need a gap.", "In r²SCAN the crystal has no gap, or one of under 0.1 eV. Heat that electrons carry, which is most of a good metal's, is left out, and so is their scattering of phonons. In our test, InAs, InSb and black phosphorus, whose calculated gaps are under 0.1 eV, came within 13% of their measured conductivities. Cu, TiC and θ-TaN came within 15% of the lattice's part in published calculations that have that scattering, but W was 4 times as high. Al was about 2 to 3.5 times as high as published even without it. TiN, HfN, TaC and NbC, which were checked for their high values, were 4 to 9 times as high as published lattice parts.", "The strongest bonds set the cubic forces' share, which says little of a loosely held atom.", "The carriers' medians are weighted by the heat that each mode carries, and that of the free path needn't be the product of the other two. These medians follow whichever modes still carry the heat, so more scattering can raise them.", "Branches are counted from the lowest at each wavevector.", "The phonons' mesh has 125 wavevectors, and a listed mode's share of the heat is that of all its equivalent wavevectors together. The modes nearest Γ also stand for the longer waves that the mesh misses, so their shares, and those of the lowest frequencies, depend on the mesh.", "Tunnelling between branches is in the conductivity, and is left out of the shares of the heat and of the medians.", "An element's sites are numbered in the order in which the structure lists them.", "The heat capacity and the diffusivity too are the vibrations' alone.", "The supercells' electrons are smeared by 0.2 eV, which weakens any anomaly that comes from the Fermi surface.", "Wavevectors q are in the reciprocal axes of the conventional cell."], "values": {"conductivity_W_per_m_K": 1.4, "conductivity_by_axis_W_per_m_K": {"a": 1.6, "b": 1.4, "c": 1.2}, "isotopically_pure_conductivity_W_per_m_K": 1.4, "conductivity_in_100_nm_grains_W_per_m_K": 1.2, "conductivity_by_axis_within_one_100_nm_grain_W_per_m_K": {"a": 1.4, "b": 1.3, "c": 1.1}, "frequency_below_which_heat_is_carried_in_100_nm_grains_cm-1": {"50%": 43, "90%": 124}, "percent_of_heat_by_the_lowest_three_branches_in_100_nm_grains": 51, "lattice_thermal_diffusivity_mm2_per_s": 0.53, "isochoric_heat_capacity_MJ_per_m3_K": 2.68, "heat_carriers": {"median_free_path_nm": 14, "median_speed_km_per_s": 2.0, "median_lifetime_ps": 5.6, "percent_of_heat_capacity_that_carries_half_the_heat": 0.48}, "frequency_below_which_heat_is_carried_cm-1": {"50%": 42, "90%": 111}, "percent_of_heat_by_frequency_cm-1": {"0 to 40": 48, "40 to 60": 30, "60 to 80": 7, "80 to 100": 4, "100 to 120": 3, "120 to 140": 3, "140 to 160": 3, "over 160": 3}, "percent_of_heat_by_branch": {"1": 17, "2": 19, "3": 17, "4": 18, "5": 3, "6": 3, "7 to 132": 22}, "modes_that_carry_the_most_heat": [{"branch": 4, "at": "q = (1/5, 0, 0)", "equivalent_wavevectors": 2, "frequency_cm-1": 37, "speed_km_per_s": 4.9, "lifetime_ps": 17, "percent_of_heat": 7.6}, {"branch": 3, "at": "q = (0, 0, 1/5)", "equivalent_wavevectors": 2, "frequency_cm-1": 35, "speed_km_per_s": 4.7, "lifetime_ps": 17, "percent_of_heat": 6.6}, {"branch": 4, "at": "q = (1/5, 0, 1/5)", "equivalent_wavevectors": 4, "frequency_cm-1": 47, "speed_km_per_s": 4.2, "lifetime_ps": 8.4, "percent_of_heat": 4.8}, {"branch": 3, "at": "q = (0, 1/5, 0)", "equivalent_wavevectors": 2, "frequency_cm-1": 42, "speed_km_per_s": 4.5, "lifetime_ps": 9.5, "percent_of_heat": 4.7}, {"branch": 4, "at": "q = (1/5, 1/5, 0)", "equivalent_wavevectors": 4, "frequency_cm-1": 49, "speed_km_per_s": 3.6, "lifetime_ps": 5.7, "percent_of_heat": 2.7}, {"branch": 2, "at": "q = (1/5, 1/5, 1/5)", "equivalent_wavevectors": 8, "frequency_cm-1": 31, "speed_km_per_s": 2.4, "lifetime_ps": 7.0, "percent_of_heat": 2.7}, {"branch": 2, "at": "q = (1/5, 0, 1/5)", "equivalent_wavevectors": 4, "frequency_cm-1": 25, "speed_km_per_s": 2.4, "lifetime_ps": 13, "percent_of_heat": 2.5}, {"branch": 2, "at": "q = (1/5, 1/5, 0)", "equivalent_wavevectors": 4, "frequency_cm-1": 28, "speed_km_per_s": 2.5, "lifetime_ps": 9.3, "percent_of_heat": 2.1}], "heat_capacity_weighted_anharmonic_linewidth_percent_of_frequency": 3.8, "cubic_forces_at_classical_thermal_displacements_percent_of_harmonic": 20, "four_phonon_percent_of_heat_carrying_phonons_scattering": 8, "tunnelling_percent_of_conductivity": 34}, "structure": {"cell": {"a": 9.073, "b": 7.464, "c": 9.455}, "sites": [["Pd", "4c", 0.0503, 0.25, 0.1641], ["Pd", "4c", 0.0591, 0.25, 0.4694], ["Pd", "4c", 0.3506, 0.25, 0.5679], ["Pd", "8d", 0.1016, 0.566, 0.3191], ["Pd", "8d", 0.1126, 0.0574, 0.9062], ["Pd", "8d", 0.1826, 0.5588, 0.6229], ["Si", "4c", 0.1294, 0.25, 0.7114], ["Si", "4c", 0.2733, 0.25, 0.3217]], "relaxed_in": "r²SCAN", "starting_structure": "a calculated one from the Materials Project"}, "ground_state": {"method": "r²SCAN", "program": "dft", "energy_above_hull_meV_per_atom": 0, "magnetic_order": "none"}, "notes_on_the_results": {"notes": ["The conductivity would be 6% higher without four-phonon scattering, and unchanged in the relaxation-time approximation.", "Our own correction for the longest sound waves, which phono3py's mesh samples poorly, gives 12% of the conductivity.", "The grains' walls are taken to scatter every phonon. The conductivity in grains includes 0.49 W/(m K) of tunnelling, which was calculated again with the walls' scattering added to the modes' widths. The values by axis within one grain include tunnelling.", "Tunnelling isn't calculated again for the mean values without four-phonon scattering and with one isotope of each element, but is held at 0.49 W/(m K).", "By the fitted force constants, the lowest optical mode at Γ is 38 cm⁻¹, moving the atoms mostly along b, with 99% of its kinetic energy on Pd (32% on Pd5 and 31% on Pd4); and the lowest mode of the waves that double the cell, at q = (1/2, 0, 0), is 26 cm⁻¹, moving the atoms mostly along b, with 96% of its kinetic energy on Pd (25% on Pd4 and 25% on Pd5). Under 40 cm⁻¹ the fit can be off by tens of cm⁻¹, and can hide a weak instability. A mode can be low because its atoms are heavy, so these shares needn't show which atom is held most loosely.", "A separate calculation of its harmonic spectrum, by frozen waves, found no imaginary mode at its own wavevectors."]}, "run_times": {"this_property": ["Drawing of randomly displaced supercells: 4 s on 4 vCPUs (AMD EPYC).", "r²SCAN single point, 40 runs: from 1.9 min (176 atoms, 2×2×2 k-mesh) to 8.2 min (220 atoms, 18 k-points) on 16 vCPUs (AMD EPYC), summing to 2.6 h.", "phono3py and FourPhonon, phonon Boltzmann transport with three-phonon scattering and randomly sampled four-phonon processes, after a fit of force constants to given forces (44 atoms, 125 three-phonon q-points): 10 min on 16 vCPUs (AMD EPYC).", "Together these used 44 vCPU-hours."]}}